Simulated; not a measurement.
{"formula": "BaRhPuO6", "space_group": "P-31c", "property": "relaxed structure and formation energy", "method": {"name": "r²SCAN", "program": "dft", "known_error": "On compounds of Pa to Cm in our tests, with or without rVV10, it missed over 50 measured formation enthalpies by 0.07 to 0.08 eV per atom and 147 volumes by 2.2% on average."}, "notes": ["A learned potential took the relaxation's first steps, and DFT finished it. No distortion of lower symmetry was looked for, except any that an order of spins or orbitals brings, so the crystal may be unstable against one.", "The values with spin–orbit coupling rest on a further run, with no atom moved and the spins started along c. All the others leave it out. With Pa to Cm we haven't tested the coupling's effect on the formation energy against measurement, and it can differ much between functionals and between programs.", "The hull is built from a list of measured and predicted phases of these elements, in the same method. Most of those were relaxed by a learned potential and then loosely by DFT, which in a few left the potential's cell as it was.", "In our tests the cohesive energies of 22 transition metals missed by 0.4 eV per atom on average, and a compound carries its elements' errors in proportion.", "In our tests the cohesive energies of Th to Cm missed by up to 1 eV per atom.", "The density takes Pu's mass number as 244.", "The formation energy is relative to bcc Ba, fcc Rh, distorted δ-Pu (not its usual form, antiferromagnetic in r²SCAN, unlike the real metal) and O₂ molecules.", "Our list of phases has no other structure of this formula, so none was compared.", "A partly filled 5f shell has several states in r²SCAN, and a calculation can end in one that is up to 0.1 eV per atom above the lowest, with another gap and another ranking of the magnetic orders.", "The moments on plutonium are the spins alone, without the orbital moment, which opposes the spin and is usually as large or larger. The real moments on plutonium, and their order, may be quite different, or they may vanish.", "Plutonium has no stable isotope, so this crystal is radioactive.", "With spin–orbit coupling a gap in r²SCAN is usually too narrow, so it needn't be nearer the real one than the gap without.", "r²SCAN can choose the wrong magnetic order, or give one to a crystal that really has none."], "caution": "Some of these results are doubtful; see the notes after them.", "values": {"formation_energy_eV_per_atom": -2.236, "energy_above_hull_meV_per_atom": 99, "cohesive_energy_eV_per_atom": 5.32, "band_gap_eV": 0.74, "gap_is_direct": false, "least_direct_gap_eV": 0.86, "density_g_per_cm3": 6.74, "volume_Å3_per_atom": 15.88, "magnetic_order": "antiferromagnetic", "kind_of_order_is_decided_in_this_method": false, "net_moment_μB_per_formula_unit": 0.0, "formation_energy_with_spin_orbit_eV_per_atom": -2.304, "band_gap_with_spin_orbit_eV": 0.56, "dimensions_of_bonding": 3, "is_polar": false, "nearest_neighbours_Å": {"Rh–O": 2.02, "Pu–O": 2.03, "Ba–O": 2.66}, "neighbours": {"Ba": "6 O at 2.66 Å [BaO₆ octahedron, angles 76 to 104°]", "Rh": "6 O at 2.02 Å [RhO₆ octahedron, angles 83 to 94°]", "Pu": "6 O at 2.03 Å [PuO₆ octahedron, angles 83 to 94°]", "O": "1 Rh at 2.02 Å, 1 Pu at 2.03 Å and 1 Ba at 2.66 Å"}, "shortest_distances_of_other_pairs_Å": {"Rh–Pu": 3.03}, "lowest_mixture_of_other_formulas": [{"formula": "BaPuO4", "space_group": "Pbcm", "share_of_atoms": 0.667, "formation_energy_eV_per_atom": -3.025, "structure_is_by_analogy": true}, {"formula": "RhO2", "space_group": "P4_2/mnm", "share_of_atoms": 0.333, "formation_energy_eV_per_atom": -0.956, "structure_is_from": "the Materials Project"}], "energy_above_that_mixture_meV_per_atom": 99}, "structure": {"cell": {"a": 5.244, "c": 12.004}, "sites": [["Ba", "2b", 0, 0, 0], ["Rh", "2c", "1/3", "2/3", 0.25], ["Pu", "2d", "2/3", "1/3", 0.25], ["O", "12i", 0.0011, 0.3633, 0.1554]], "relaxed_in": "r²SCAN", "before_relaxation": {"source": "a calculated one from the Alexandria database", "space_group": "P-31c", "cell": {"a": 5.317, "c": 12.08}, "sites": [["Ba", "2b", 0, 0, 0], ["Rh", "2c", "1/3", "2/3", 0.25], ["Pu", "2d", "2/3", "1/3", 0.25], ["O", "12i", 0.0006, 0.3655, 0.1547]]}}, "notes_on_the_results": {"notes": ["Through its 6 O, Ba shares corners with 6 Rh and 6 Pu. Through its 6 O, Rh shares edges with 3 Pu, and corners with 6 Ba. Through its 6 O, Pu shares edges with 3 Rh, and corners with 6 Ba.", "The magnetic order is undecided, since the lowest states are too close to rank with confidence.", "The band gap is indirect, from Γ to M. The least direct gap lies at Γ. r²SCAN puts the filled 5f levels of plutonium too high and the empty ones too low, so the real gap may be much wider than r²SCAN's, as it was by 1.5 to 2 eV in our tests of three dioxides."]}, "run_times": {"relaxation_and_ground_state": ["The learned potential PET-OMat, first guess at the structure, which DFT may not use (18 atoms): 11 s on 4 vCPUs (AMD EPYC).", "r²SCAN single point, 6 runs (18 atoms): from 28 s (75 k-points, light settings) to 2.0 min (75 k-points, spin-polarised, light settings) on 4 vCPUs (Intel Xeon), summing to 7.4 min.", "r²SCAN single point, 13 runs (spin-polarised): from 21 s (18 atoms, 147 k-points) to 3.0 min (36 atoms, 48 k-points, light settings) on 16 vCPUs, summing to 16 min.", "r²SCAN relaxation (18 atoms, 75 k-points, spin-polarised, 5 steps): 51 s on 16 vCPUs (Intel Xeon).", "r²SCAN single point with band energies, 2 runs (18 atoms, 147 k-points, spin-polarised): 39 s (bands at 9 k-points) and 70 s (bands at 70 k-points) on 16 vCPUs (Intel Xeon).", "r²SCAN single point with band energies (18 atoms, 48 k-points, bands at 10 k-points, spin-polarised): 1.8 min on 4 vCPUs (Intel Xeon).", "r²SCAN+SOC single point with band energies, 2 runs (18 atoms, 48 k-points): 3.5 min (bands at 10 k-points) and 34 min (with a search for the band edges over many further k-points) on 16 vCPUs (Intel Xeon).", "Together these used 16 vCPU-hours."]}}